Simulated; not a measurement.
{"guest": "O", "face": "Ir(100)", "about": "O in place of Ir, from the face inwards. That bears on whether it gathers at the face of a growing film of Ir, or is buried in it. The real clean face rebuilds into a denser layer, for which this cell has no room.", "method": "Plane-wave PAW DFT in VASP 6.6.1, with its usual datasets at 450 eV. rev-vdW-DF2 made the structures, from the proposals of the learned potential PET-MAD. RPBE, BEEF-vdW and r²SCAN+rVV10 are single points on those, with all lengths scaled to each one's own lattice. The face is an ideal one, in a small cell with no other defect, and energies are electronic unless they say otherwise. The slab is Ir48, 9.6 Å thick with its lowest 16 atoms held, in a cell of 0.60 nm² by 23.2 Å. Its k-mesh is 3×3 for structures and 5×5 for energies, which are extrapolated from a Gaussian smearing of 0.2 eV, and have a dipole correction. The slab's runs have no spin, and each state was tested for a magnet from one start in rev-vdW-DF2. Against rev-vdW-DF2's, lengths are +0.7% in RPBE, +0.6% in BEEF-vdW, -0.4% in r²SCAN+rVV10. The guest is counted from H2O less H2, in the gas, and the atom that it replaces from solid Ir.", "search": "One Ir atom was replaced in each of 3 of its planes. At each site, PET-MAD relaxed 32 starts up to 1.5 Å off the site, and DFT the lowest one or two that stayed within 2.4 Å of it and left the other atoms on theirs. Any structure in which whole planes of the film had slid was set aside, even if lower, since these values are for the unfaulted film. The guest may be lower between the atoms, on top of the face, or where a neighbour has filled the site, none of which is sought here, and nor is any barrier.", "known_errors": ["Our check against measurements, mostly quoted ones, had only lone atoms in pure metals, with no halogen and only two on a lattice site. It added the interstitials' zero-point energies. For the deepest H's energy against the enthalpy of solution in the bulk, in 14 cases (H), rev-vdW-DF2 was off by a mean 0.11 eV (24% of their mean size), and by 21% in the changes between them, which met our mark. The first figure is 42% in RPBE, 52% in BEEF-vdW and 23% in r²SCAN+rVV10. For the face's state against the deepest, beside the enthalpy of segregation, in 15 cases (C, S, Si and H), rev-vdW-DF2 was off by a mean 0.29 eV (23% of their mean size), and by 56% in the changes between them, which missed our mark. The first figure is 25% in RPBE, 25% in BEEF-vdW and 30% in r²SCAN+rVV10. Those on a lattice site were off by 0.70 eV (50%) and 0.75 eV (79%), against measurements that we had marked beforehand as weak.", "In random samples, the differences between a case's states and tops moved by a mean 0.01 eV (1% of their mean size) and at most 0.10 eV, in 174 cases, with two more k-points each way in rev-vdW-DF2. Lone atoms' formation energies then moved by a mean 0.01 eV (1% of their mean size) and at most 0.14 eV, in 171 cases. The Bader charges' grid wasn't tested.", "Our DFT code, a second code with its own datasets, differed on the energies between states and tops by a mean 0.02 eV (1% of their mean size) and at most 0.14 eV, in 122 cases, and in r²SCAN+rVV10 by a mean 0.02 eV (1% of their mean size) and at most 0.15 eV, in 122 cases. It didn't repeat the formation energies.", "On lattice sites, a larger slab moved those differences in rev-vdW-DF2 by a mean 0.11 eV (13% of their mean size) and at most 0.53 eV, in 18 cases, and the formation energies by a mean 0.09 eV (5% of their mean size) and at most 0.59 eV, in 20 cases.", "Between the atoms, a larger slab moved those differences in rev-vdW-DF2 by a mean 0.08 eV (4% of their mean size) and at most 0.37 eV, in 9 cases, and the formation energies by a mean 0.05 eV (4% of their mean size) and at most 0.20 eV, in 9 cases.", "With three times the starts, on the same potential, 1 of 119 states and 1 of 15 tops were new or over 0.05 eV lower."], "sites": [{"site_under_the_outermost_atoms_Å": 0.0, "the_guest_lies": "beside or over the vacancy, rather than in it", "formation_energy_eV": {"rev-vdW-DF2": 1.05, "RPBE": 1.27, "BEEF-vdW": 1.11, "r²SCAN+rVV10": 1.0, "range": "0.27 eV, 24% of their mean size", "signs": "agree"}, "energy_over_that_at_3.8_Å_eV": {"rev-vdW-DF2": -3.3, "RPBE": -3.31, "BEEF-vdW": -3.29, "r²SCAN+rVV10": -3.41, "range": "0.12 eV, 4% of their mean size", "signs": "agree"}, "in_rev-vdW-DF2": {"move_off_the_site_Å": 2.38, "height_over_the_clean_face's_outermost_atoms_Å": 1.05, "nearest_neighbours_Å": {"Ir": [2.04, 2.13, 2.14]}, "bader_charge_e": -0.76, "largest_move_of_a_film_atom_Å": 0.08, "it_and_its_neighbours_Å": "O 0.00 0.00 1.05; Ir 0.00 -1.77 0.03; Ir 1.86 0.22 0.01; Ir -1.86 0.22 0.01"}}, {"site_under_the_outermost_atoms_Å": 1.8, "the_guest_lies": "beside or over the vacancy, rather than in it", "formation_energy_eV": {"rev-vdW-DF2": 4.22, "RPBE": 4.44, "BEEF-vdW": 4.23, "r²SCAN+rVV10": 4.19, "range": "0.25 eV, 6% of their mean size", "signs": "agree"}, "energy_over_that_at_3.8_Å_eV": {"rev-vdW-DF2": -0.13, "RPBE": -0.14, "BEEF-vdW": -0.17, "r²SCAN+rVV10": -0.22, "range": "0.09 eV, 55% of their mean size", "signs": "agree"}, "in_rev-vdW-DF2": {"move_off_the_site_Å": 1.2, "height_over_the_clean_face's_outermost_atoms_Å": -2.5, "nearest_neighbours_Å": {"Ir": [2.0, 2.0, 2.02]}, "bader_charge_e": -0.76, "largest_move_of_a_film_atom_Å": 0.21, "it_and_its_neighbours_Å": "O 0.00 0.00 -2.50; Ir -0.80 -1.28 -3.80; Ir 1.28 0.80 -3.80; Ir 1.29 -1.29 -1.63"}}, {"site_under_the_outermost_atoms_Å": 3.8, "the_guest_lies": "beside or over the vacancy, rather than in it", "formation_energy_eV": {"rev-vdW-DF2": 4.35, "RPBE": 4.58, "BEEF-vdW": 4.4, "r²SCAN+rVV10": 4.41, "range": "0.23 eV, 5% of their mean size", "signs": "agree"}, "in_rev-vdW-DF2": {"move_off_the_site_Å": 1.05, "height_over_the_clean_face's_outermost_atoms_Å": -3.16, "nearest_neighbours_Å": {"Ir": [2.03, 2.03, 2.03]}, "bader_charge_e": -0.76, "largest_move_of_a_film_atom_Å": 0.09, "it_and_its_neighbours_Å": "O 0.00 0.00 -3.16; Ir 1.35 -1.35 -3.85; Ir -0.69 -1.35 -1.81; Ir 1.35 0.69 -1.81"}}], "doubts": ["Some of these results are doubtful; see the notes after them."], "notes_on_the_results": {"doubts": ["The state at 0.0 Å isn't the lowest that was found. A structure with the guest over 2.4 Å from the site lies 0.04 eV lower, in rev-vdW-DF2 on the structures' mesh, and such structures weren't sought for themselves.", "The state at 1.8 Å isn't the lowest that was found. A structure with the guest over 2.4 Å from the site lies 2.25 eV lower, in rev-vdW-DF2 on the structures' mesh, and such structures weren't sought for themselves."]}, "run_times": ["rev-vdW-DF2 single points on a crystal at several volumes in VASP (1 atoms): 359 s on 16 vCPUs (AMD EPYC).", "RPBE single points on a crystal at several volumes in VASP (1 atoms): 35 s on 16 vCPUs (AMD EPYC).", "BEEF-vdW single points on a crystal at several volumes in VASP (1 atoms): 226 s on 16 vCPUs (Intel Xeon).", "r²SCAN+rVV10 single points on a crystal at several volumes in VASP (1 atoms): 80 s on 16 vCPUs (AMD EPYC).", "a search with the learned potential PET-MAD, 4 runs (48 atoms): 33 to 75 s each on 16 vCPUs (AMD EPYC).", "rev-vdW-DF2 relaxation of a slab in VASP, with the learned potential PET-MAD choosing the steps, 8 runs (48 atoms): 348 to 837 s each on 16 vCPUs (AMD EPYC, Intel Xeon).", "rev-vdW-DF2 single point on a slab in VASP, with Bader's charges by critic2, 5 runs (48 atoms): 251 to 560 s each on 16 vCPUs (AMD EPYC, Intel Xeon).", "RPBE, BEEF-vdW and r²SCAN+rVV10 single points on a slab in VASP, 4 runs (48 atoms): 2,036 to 2,704 s each on 16 vCPUs (AMD EPYC).", "rev-vdW-DF2 test for spin in VASP, 4 runs (48 atoms): 625 to 1,186 s each on 16 vCPUs (AMD EPYC, Intel Xeon).", "rev-vdW-DF2 relaxation of a molecule, and its single points in four functionals, in VASP, 2 runs (2 to 3 atoms): 132 to 209 s each on 16 vCPUs (AMD EPYC)."]}